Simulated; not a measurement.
{"formula": "PmCu3S3", "space_group": "R-3", "property": "band gap", "method": {"name": "HSE06, without phonons or spin–orbit coupling", "program": "our DFT code", "known_error": "In our tests on 80 compounds of Cu or Ag, HSE06 missed the measured gap by 0.35 eV on average, and was usually too narrow."}, "notes": ["Real 4f levels can lie within the gap, and absorb light below it.", "Coordinates of k are in the reciprocal axes of the conventional cell.", "The remaining notes are on the crystal's structure and ground state.", "Pm is calculated as trivalent, with its 4f electrons held in the core, so their moment and levels are left out. Its PAW file is pslibrary's, regenerated with an added f projector that was set by agreement with VASP."], "values": {"band_gap_eV": 1.89, "gap_type": "indirect", "valence_top_at": "Γ", "conduction_bottom_at": "zone-boundary point k = (0.5, 0, 0.5)", "least_direct_gap_eV": 2.32, "least_direct_gap_at": "Γ"}, "structure": {"cell": {"a": 6.714, "c": 19.502}, "sites": [["Pm", "6c", 0, 0, 0.1665], ["Cu", "18f", -0.0004, 0.3409, 0.3768], ["S", "18f", 0.0007, 0.6703, 0.413]], "relaxed_in": "r²SCAN", "starting_structure": "a calculated one from the Alexandria database"}, "ground_state": {"method": "r²SCAN", "program": "our DFT code", "energy_above_hull_meV_per_atom": 16, "band_gap_eV": 1.23, "magnetic_order_without_4f_moments": "none"}, "run_times": {"this_property": ["Our DFT code, HSE06 single point (14 atoms, 4×4×4 k-mesh): 60 s on 16 vCPUs (Intel Xeon)."]}}